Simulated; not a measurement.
{"material": "amorphous Hf₆₂Al₃₈ oxynitride with 40% N", "family": "amorphous high-κ oxides", "design": {"base": "Al", "second": "Hf", "second_percent": 62, "third": null, "third_percent": 0, "fourth": null, "fourth_percent": 0, "nitrogen": 40}, "nominal_atomic_percent": {"Al": 15.15, "Hf": 24.72, "N": 24.05, "O": 36.08}, "method": "One cell of this glass, which learned potentials quenched from the melt and DFT then relaxed. One cell's values scatter about the glass's. Springs kept the hot anions from pairing. So fast a quench leaves more disorder than a real glass has, and the composition may really crystallise or unmix. VASP then calculated the cells in r²SCAN+rVV10 at one k-point, without spin. A cell counts as relaxed if no force is over 0.15 eV/Å. A learned potential proposes how the ions follow a strain or a field, and directions in which it slides are pinned. That can leave one cell's modulus a fifth too high. The moduli are Voigt's averages, an upper bound. Neighbours are counted within 1.32 times the cation's usual distance to its three nearest anions, and their means are over the cations. The mean bond length averages each kind of bond's median. The formation energy is from the elements' crystals and molecules, whose runs had their own cutoff and k-meshes, with no correction. The electrons' responses are plain r²SCAN's. The spectrum is of independent electrons on a finer mesh, with the empty bands raised by HSE06's shift. Tauc's line is fitted where α is 30,000 to 200,000 per cm, and no gap is given where it ends well below the cells' lowest transitions. The index is at 633 nm, from ε∞ in a finite field, with that spectrum's dispersion.", "check_against_measurements": {"summary": "Against measurements on dense films and bulk glasses of oxides and oxynitrides, this method's mean error, and its root-mean-square error in a change, were: density 1% low and 5% (45 cases); Young's modulus 18% low and 21% (29 cases); index 1% high and 3% (34 cases); dielectric constant κ 3% low and 37% (76 cases); Tauc gap 13% low and 23% (31 cases, and 1 with no value). Over amorphous materials of all sorts, they were 1% high and 2% for 50 bond lengths, and 1% high and 13% for 53 coordination numbers. No formation energy or thermal conductivity was compared.", "properties": {"density": {"bar": "met", "least_change_taken_as_resolved": "12%"}, "Young's modulus": {"bar": "missed, with an error in a change of 21% (23% among films), against a bar of 11% and 64% for predicting no change", "least_change_taken_as_resolved": "26%"}, "refractive index": {"bar": "missed, with an error in a change of 4.1% among films, against a bar of 3.5% and 19% for predicting no change", "least_change_taken_as_resolved": "7%"}, "dielectric constant κ": {"bar": "missed, with an error in a change of 37% (45% among films), against a bar of 15% and 90% for predicting no change", "least_change_taken_as_resolved": "57%"}, "Tauc gap": {"bar": "missed, with an error in a change of 23%, against a bar of 9% and 39% for predicting no change", "least_change_taken_as_resolved": "26%"}, "mean bond length": {"bar": "missed, with an error in a change of 2.7% among films, against a bar of 2% and 22% for predicting no change", "least_change_taken_as_resolved": "4%"}, "mean coordination number": {"bar": "missed, with an error in a change of 13% (15% among films), against a bar of 10% and 69% for predicting no change", "least_change_taken_as_resolved": "17%"}}}, "atoms_in_the_cell": {"Al": 15, "Hf": 26, "N": 25, "O": 37}, "density_g_per_cm3": 7.881, "youngs_modulus_gpa": 156.24, "mean_coordination": 5.268, "mean_bond_length_angstrom": 2.039, "formation_energy_ev_per_atom": -2.686, "bulk_modulus_gpa": 143.413, "shear_modulus_gpa": 59.253, "failures": [], "structure_from_the_learned_potential": {"cubic_cell_side_angstrom": 10.808, "positions_angstrom": {"Al": [[7.999, 4.023, 5.49], [7.968, 7.967, 10.136], [2.003, 8.365, 4.549], [6.451, 5.625, 3.216], [9.685, 3.493, 10.063], [1.025, 7.718, 7.4], [0.67, 4.386, 1.022], [9.743, 8.671, 4.271], [8.442, 7.592, 2.348], [3.679, 10.432, 2.91], [9.132, 1.707, 7.82], [10.329, 6.949, 10.461], [6.456, 2.818, 9.215], [8.902, 0.515, 10.67], [5.754, 1.846, 0.662]], "Hf": [[5.335, 8.349, 3.744], [8.423, 3.001, 2.386], [5.504, 7.344, 8.661], [4.813, 1.946, 6.873], [5.472, 4.97, 6.283], [6.271, 10.591, 8.839], [3.404, 2.483, 9.866], [1.33, 0.484, 7.798], [4.921, 8.378, 0.828], [2.314, 1.927, 2.036], [10.685, 10.707, 2.651], [5.089, 2.878, 3.568], [8.465, 5.527, 8.397], [10.127, 2.187, 4.98], [7.358, 0.336, 5.696], [3.807, 9.766, 6.422], [1.543, 9.97, 0.03], [6.084, 5.202, 0.336], [2.905, 5.584, 2.716], [2.315, 2.532, 4.914], [1.053, 4.649, 7.504], [9.301, 9.226, 7.956], [7.572, 7.484, 5.682], [10.751, 5.506, 4.444], [2.607, 6.857, 10.263], [7.384, 10.714, 2.771]], "N": [[8.733, 0.918, 4.171], [4.626, 6.576, 10.478], [3.642, 9.28, 4.394], [9.284, 3.889, 4.144], [0.572, 9.298, 3.981], [2.849, 0.816, 6.456], [6.483, 2.048, 2.326], [2.992, 3.552, 3.219], [6.04, 3.48, 7.528], [7.09, 6.332, 9.672], [0.891, 3.813, 5.638], [6.838, 9.45, 4.616], [4.798, 1.346, 8.857], [8.918, 9.342, 2.662], [5.276, 3.482, 10.504], [2.079, 10.602, 1.878], [7.026, 1.171, 10.235], [9.08, 6.907, 4.016], [5.378, 9.901, 2.176], [0.553, 9.444, 8.101], [5.879, 6.643, 4.76], [7.724, 5.54, 6.515], [8.08, 0.206, 7.649], [0.82, 1.656, 3.626], [9.474, 7.307, 8.858]], "O": [[10.644, 1.396, 6.908], [9.701, 1.744, 9.515], [0.266, 6.372, 6.425], [8.961, 7.332, 0.701], [8.502, 2.628, 6.439], [1.768, 6.468, 8.482], [0.697, 5.037, 2.656], [4.076, 3.512, 5.631], [7.115, 8.249, 7.56], [10.126, 4.085, 8.308], [1.92, 6.613, 4.18], [7.499, 4.787, 1.899], [6.295, 8.86, 10.173], [5.581, 10.784, 6.79], [1.701, 2.993, 0.463], [8.779, 1.027, 1.602], [8.597, 9.679, 9.876], [4.524, 6.193, 7.434], [2.257, 8.384, 6.342], [0.916, 7.917, 0.053], [3.997, 1.543, 0.886], [6.645, 7.248, 2.164], [6.544, 4.17, 4.428], [7.974, 3.845, 9.653], [9.908, 3.328, 1.034], [5.0, 4.926, 2.408], [2.065, 0.754, 9.63], [5.982, 1.714, 5.116], [9.201, 8.863, 5.956], [3.923, 7.398, 2.337], [3.265, 8.826, 10.649], [3.746, 1.242, 3.618], [4.466, 9.031, 8.2], [10.555, 10.602, 0.518], [2.254, 5.476, 0.805], [10.63, 5.212, 10.491], [2.429, 3.45, 8.354]]}}, "structure_relaxed_by_dft": {"cubic_cell_side_angstrom": 10.805, "positions_angstrom": {"Al": [[8.017, 4.043, 5.488], [7.965, 7.955, 10.097], [2.005, 8.345, 4.557], [6.458, 5.612, 3.222], [9.697, 3.482, 10.071], [1.022, 7.716, 7.414], [0.668, 4.403, 1.02], [9.742, 8.667, 4.253], [8.428, 7.597, 2.338], [3.658, 10.427, 2.907], [9.142, 1.732, 7.822], [10.318, 6.95, 10.458], [6.455, 2.812, 9.219], [8.895, 0.51, 10.669], [5.753, 1.832, 0.668]], "Hf": [[5.336, 8.337, 3.743], [8.435, 2.984, 2.408], [5.509, 7.337, 8.647], [4.797, 1.952, 6.879], [5.469, 4.962, 6.268], [6.287, 10.571, 8.837], [3.42, 2.487, 9.866], [1.338, 0.512, 7.817], [4.917, 8.38, 0.825], [2.307, 1.939, 2.02], [10.709, 10.684, 2.619], [5.086, 2.88, 3.565], [8.48, 5.5, 8.402], [10.121, 2.177, 4.987], [7.345, 0.338, 5.704], [3.804, 9.76, 6.415], [1.534, 9.951, 0.001], [6.092, 5.196, 0.344], [2.9, 5.581, 2.714], [2.307, 2.52, 4.91], [1.06, 4.65, 7.5], [9.298, 9.245, 7.947], [7.594, 7.488, 5.676], [10.754, 5.503, 4.45], [2.606, 6.853, 10.262], [7.368, 10.723, 2.766]], "N": [[8.679, 0.976, 4.172], [4.629, 6.574, 10.468], [3.634, 9.273, 4.395], [9.298, 3.904, 4.148], [0.58, 9.267, 3.95], [2.843, 0.82, 6.447], [6.487, 2.04, 2.328], [2.986, 3.542, 3.206], [6.028, 3.48, 7.537], [7.082, 6.312, 9.653], [0.881, 3.82, 5.633], [6.834, 9.44, 4.622], [4.791, 1.335, 8.863], [8.91, 9.347, 2.659], [5.281, 3.48, 10.515], [2.062, 10.595, 1.865], [7.025, 1.162, 10.243], [9.062, 6.915, 4.022], [5.371, 9.906, 2.176], [0.57, 9.458, 8.152], [5.902, 6.638, 4.755], [7.72, 5.551, 6.526], [8.084, 0.232, 7.655], [0.806, 1.654, 3.616], [9.472, 7.311, 8.848]], "O": [[10.637, 1.377, 6.901], [9.713, 1.737, 9.519], [0.256, 6.371, 6.43], [8.944, 7.338, 0.687], [8.516, 2.671, 6.463], [1.777, 6.459, 8.478], [0.701, 5.061, 2.651], [4.074, 3.513, 5.615], [7.143, 8.278, 7.577], [10.143, 4.062, 8.311], [1.942, 6.591, 4.208], [7.498, 4.775, 1.913], [6.291, 8.841, 10.17], [5.576, 10.794, 6.807], [1.678, 3.003, 0.45], [8.788, 1.022, 1.6], [8.562, 9.683, 9.86], [4.528, 6.205, 7.402], [2.244, 8.395, 6.354], [0.915, 7.903, 0.055], [3.992, 1.559, 0.891], [6.626, 7.24, 2.156], [6.559, 4.158, 4.433], [7.98, 3.827, 9.66], [9.903, 3.342, 1.048], [4.993, 4.919, 2.435], [2.085, 0.754, 9.646], [5.962, 1.712, 5.113], [9.212, 8.894, 5.944], [3.911, 7.393, 2.329], [3.256, 8.818, 10.649], [3.724, 1.242, 3.613], [4.477, 9.029, 8.194], [10.54, 10.575, 0.497], [2.256, 5.467, 0.793], [10.611, 5.213, 10.481], [2.432, 3.417, 8.325]]}}, "run_times": ["melt and quench on the learned potential PET-MAD-S 1.6 (with VASP's single points, to correct its pressure), 6 runs (98 to 103 atoms): 3,228 to 7,505 s each on 4 vCPUs (AMD EPYC, Intel Xeon).", "r²SCAN+rVV10 relaxation in VASP, 6 runs (98 to 103 atoms): 391 to 575 s each on 16 vCPUs (AMD EPYC).", "r²SCAN response to a field in VASP, 4 runs (98 to 103 atoms): 714 to 1,547 s each on 16 vCPUs (AMD EPYC, Intel Xeon).", "r²SCAN+rVV10 force constants in VASP, 4 runs (98 to 103 atoms): 520 to 853 s each on 16 vCPUs (AMD EPYC, Intel Xeon).", "r²SCAN+rVV10 elastic constants in VASP, 6 runs (98 to 103 atoms): 866 to 2,232 s each on 16 vCPUs (AMD EPYC).", "HSE06 levels in VASP, 4 runs (98 to 103 atoms): 143 to 250 s each on 16 vCPUs (AMD EPYC, Intel Xeon).", "r²SCAN optical spectrum in VASP, 4 runs (98 to 103 atoms): 778 to 1,155 s each on 16 vCPUs (AMD EPYC)."]}